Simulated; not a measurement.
{"formula": "Ba4P", "space_group": "Fdd2", "property": "relaxed structure and formation energy", "method": {"name": "r²SCAN+rVV10", "program": "dft", "known_error": "On compounds with a large volume per atom in our tests, it missed measured formation enthalpies by 0.06 eV per atom and volumes by 1.7% on average. Its competing phases and elements may have used one too. Put on one zero, their energies agreed within 0.13 meV per atom in nine of ten, but about one magnetic run in fifty ended in another state."}, "notes": ["A learned potential took the relaxation's first steps, and DFT finished it. No distortion of lower symmetry was looked for, except any that an order of spins or orbitals brings, so the crystal may be unstable against one.", "The hull is built from a list of measured and predicted phases of these elements, in the same method. Most of those were relaxed by a learned potential and then loosely by DFT, which in a few left the potential's cell as it was.", "A label such as Ba1 counts that element's sites, in the structure's order.", "The formation energy is relative to bcc Ba and black P (measured enthalpies usually start from red P or else from white P, which lies higher).", "Our list of phases has no other structure of this formula, so none was compared."], "caution": "Some of these results are doubtful; see the notes after them.", "values": {"formation_energy_eV_per_atom": -0.592, "energy_above_hull_meV_per_atom": 43, "cohesive_energy_eV_per_atom": 3.08, "band_gap_eV": 0.0, "states_at_fermi_level_per_eV_per_atom": 0.25, "unenhanced_sommerfeld_coefficient_mJ_per_K2_per_mol_of_atoms": 0.58, "density_g_per_cm3": 3.59, "volume_Å3_per_atom": 53.67, "magnetic_order": "ferromagnetic", "kind_of_order_is_decided_in_this_method": false, "net_moment_μB_per_formula_unit": 0.92, "dimensions_of_bonding": 3, "is_polar": true, "nearest_neighbours_Å": {"Ba–P": 3.12}, "neighbours": {"Ba1": "1 P at 3.12 Å", "Ba2": "2 P at 3.20 and 3.27 Å (131° apart)", "P": "6 Ba (2 at 3.12, 2 at 3.20 and 2 at 3.27 Å) [PBa₆ octahedron, angles 87 to 96°]"}, "lowest_mixture_of_other_formulas": [{"formula": "Ba5P3", "space_group": "P6_3/mcm", "share_of_atoms": 0.533, "formation_energy_eV_per_atom": -1.191, "structure_is_by_analogy": true}, {"formula": "Ba", "share_of_atoms": 0.467}], "energy_above_that_mixture_meV_per_atom": 43}, "structure": {"cell": {"a": 15.191, "b": 15.409, "c": 9.171}, "sites": [["Ba", "16b", 0.1228, 0.0892, 0], ["Ba", "16b", 0.1184, 0.0882, 0.4862], ["P", "8a", 0, 0, 0.2279]], "relaxed_in": "r²SCAN+rVV10", "before_relaxation": {"source": "a calculated one from the Alexandria database", "space_group": "Fdd2", "cell": {"a": 15.379, "b": 15.685, "c": 9.171}, "sites": [["Ba", "16b", 0.1154, 0.0839, 0], ["Ba", "16b", 0.1232, 0.0872, 0.4869], ["P", "8a", 0, 0, 0.2434]]}}, "notes_on_the_results": {"notes": ["The states at the Fermi level are averaged over about 0.1 eV. Its bands overlap so little that this average may be what gives it most of them, so they and the Sommerfeld coefficient are only rough.", "A rougher run with slight opposed spins ended close enough in energy to parallel spins that those may not be the lowest, so the kind of order isn't decided.", "DFT often gives a metal weak moments that the real one lacks, so this one's may not be real.", "It has no gap, as the valence and conduction bands overlap, by at least 0.16 eV."]}, "run_times": {"relaxation_and_ground_state": ["The learned potential PET-MAD, first guess at the structure, which DFT may not use (10 atoms): 12 s on 4 vCPUs (Intel Xeon).", "r²SCAN+rVV10 single point, 2 runs (10 atoms): 20 s (105 k-points, light settings) and 46 s (3×3×3 k-mesh, spin-polarised) on 4 vCPUs (AMD EPYC).", "r²SCAN+rVV10 single point, 8 runs (spin-polarised, light settings): from 24 s (10 atoms, 105 k-points) to 2.2 min (20 atoms, 48 k-points) on 16 vCPUs (AMD EPYC), summing to 6.8 min.", "r²SCAN+rVV10 relaxation, 4 runs (10 atoms): from 22 s (6×6×6 k-mesh, 2 steps) to 74 s (72 k-points, spin-polarised, 7 steps) on 16 vCPUs (AMD EPYC), summing to 3.1 min.", "r²SCAN+rVV10 single point with band energies, 4 runs (10 atoms, 6×6×6 k-mesh, spin-polarised): from 60 s (bands at 18 k-points) to 1.7 min (bands at 71 k-points) on 16 vCPUs (AMD EPYC), summing to 5.1 min.", "Together these used 4.1 vCPU-hours."]}}